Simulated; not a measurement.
{"formula": "KTlOs2O8", "space_group": "C2/m", "property": "effective masses", "method": {"name": "r²SCAN without spin–orbit coupling or phonons, as the bare bands' conductivity masses, averaged over each edge's carriers at 300 K", "program": "The DFT code and BoltzTraP2 26.3.1"}, "notes": ["A carrier's mass is the harmonic mean over directions.", "The distance to the next band is the least at one k-point, among the states within 0.1 eV of the edge.", "Spin–orbit coupling on its heavy atoms can change the masses markedly.", "The moments are held in their order, which a real crystal may have lost at 300 K. Another order, even of nearly the same energy, can halve or double a heavy mass.", "Values are capped at 50 mₑ. A heavier mass is only rough, and the interpolation's noise can make it far too light.", "Coordinates of k are in the reciprocal axes of the conventional cell.", "The remaining notes are on the crystal's structure and ground state.", "r²SCAN can choose the wrong magnetic order, or give one to a crystal that really has none."], "caution": "Some of these results are doubtful; see the notes after them.", "structure": {"cell": {"a": 10.564, "b": 6.218, "c": 8.141, "beta": 90.04}, "sites": [["K", "2a", 0, 0, 0], ["Tl", "2c", 0, 0, 0.5], ["Os", "4i", 0.3378, 0, 0.1784], ["O", "4i", 0.1823, 0, 0.2505], ["O", "4i", 0.3557, 0, 0.9666], ["O", "8j", 0.096, 0.2589, 0.754]], "relaxed_in": "r²SCAN", "starting_structure": "a calculated one from the Alexandria database"}, "values": {"electron_mass_mₑ": 9.5, "electron_masses_by_direction_mₑ": {"along b": 6.7, "at 17° from c": 10, "at 17° from the normal to the bc plane": 14}, "electron_density_of_states_mass_mₑ": 11, "effective_density_of_conduction_states_at_300_K_per_cm3": 9.6e+20, "conduction_bottom_at": "zone-boundary point k = (0.5, 0.5, −0.5)", "distance_to_the_next_conduction_band_of_its_spin_eV": 0.25, "hole_mass_mₑ": 21, "hole_masses_by_direction_mₑ": {"along b": 8.0, "at 2° from [10−1]": "over 50", "at 13° from [101]": "over 50"}, "hole_density_of_states_mass_mₑ": 19, "effective_density_of_valence_states_at_300_K_per_cm3": 2e+21, "valence_top_at": "zone-boundary point k = (0.5, 0.5, −0.5)", "distance_to_the_next_valence_band_of_its_spin_eV": 2.58}, "ground_state": {"method": "r²SCAN", "program": "dft", "energy_above_hull_meV_per_atom": 80, "magnetic_order": "antiferromagnetic"}, "notes_on_the_results": {"notes": ["Holes, whose edge lies at the zone-boundary point k = (0.5, 0.5, −0.5): 8.00 mₑ along b, 55 at 2° from [10−1] and 480 at 13° from [101], with a harmonic mean of 20.7. Their density-of-states mass, with all bands and valleys, is 18.6 mₑ. At the edge's own wavevector, the next band of its spin lies 2.64 eV lower. Among the states within 0.1 eV of the edge, that vertical distance falls to about 2.58 eV.", "The gap of these bands, 0.51 eV, is well under HSE06's, 1.77, but HSE06 can overstate the gaps of such compounds, so either may be the nearer.", "The real crystal may be a metal, without these band edges.", "The remaining notes are on the crystal's structure and ground state.", "The crystal's relaxation began in space group P-3m1 with 12 atoms in the primitive cell, and didn't keep that symmetry.", "Against the structure on which the magnetic orders were first compared, the lowest one's relaxation strains the crystal by up to 2.2% and shifts atoms by up to 0.24 Å.", "Where a spin is spread over several atoms, as here, the gap in r²SCAN was typically about half of HSE06's in our tests."], "on_the_method": {"known_error": "We have no test on magnets or on bands as narrow as its electrons' and holes', whose masses depend strongly on the functional, and whose real carriers often hop as small polarons."}}, "run_times": {"this_property": ["r²SCAN single point with band energies, 4 runs (12 atoms, 144 k-points, spin-polarised): from 24 s (bands at 57 k-points) to 85 s (bands at 320 k-points) on 16 vCPUs (Intel Xeon), summing to 4.1 min.", "BoltzTraP2, band interpolation and Boltzmann transport (12 atoms, 6 bands, 192 irreducible k-points): 3 s on 4 vCPUs (AMD EPYC).", "Together these used 66 vCPU-minutes."]}}